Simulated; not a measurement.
{"formula": "Ta6Mo3Fe", "space_group": "P2_1/m", "property": "magnetic ground state among collinear orders", "method": {"name": "r²SCAN", "program": "dft", "known_error": "On metals of V to Ni other than oxides and halides in our tests, it told rightly whether a magnet has a net moment or is an antiferromagnet in 82 of 96, made strong magnets' net moments 14% too large on average, and gave moments to 13 of 22 that have no magnetic order. Its competing phases and elements may have used any of our builds. Put on one zero, their energies agreed within 0.13 meV per atom in nine of ten, but about one magnetic run in fifty ended in another state."}, "notes": ["The moments are spins alone, and a site's is that within a sphere whose radius is about 0.4 of its atom's shortest bond.", "A label such as Ta2 counts that element's sites, in the structure's order.", "The values with spin–orbit coupling rest on a further run, with no atom moved and the spins started along c. All the others leave it out.", "r²SCAN puts the magnetic metals Cr, Fe and Co too low in energy beside many of their compounds, so one that has been made can seem unstable, most of all where that element is among its competing phases.", "Plain r²SCAN's moments in the antiferromagnetic metals that we tested were about right where the measured ones are large, but 1 to 2 μB too high where those are about 2 μB or less. Plain r²SCAN also gives moments, small or large, to many metals that have no magnetic order."], "caution": "Some of these results are doubtful; see the notes after them.", "values": {"magnetic_order": "antiferromagnetic", "kind_of_order_is_decided_in_this_method": true, "net_moment_μB_per_formula_unit": 0.0, "site_moments_μB": {"Ta2": [0.17, -0.17], "Ta3": [0.04, -0.04], "Ta4": [0.06, -0.06], "Ta5": [0.18, -0.18], "Ta6": [0.05, -0.05], "Fe": [1.83, -1.83]}, "with_spin_orbit": {"sizes_of_spin_moments_μB": {"Ta": {"from": 0.01, "to": 0.17}, "Fe": 1.8}}, "without_it_on_the_same_k_points": {"sizes_of_spin_moments_μB": {"Ta": {"from": 0.01, "to": 0.18}, "Fe": 1.79}}, "list_of_orders": [{"order": "the ground state's order (spins opposed in none of the Fe–Fe pairs at 3.24 Å, all at 7.11 Å and all at 7.83 Å)", "energy_meV_per_magnetic_atom": -13.5}, {"order": "spins opposed in none of the Fe–Fe pairs at 3.24 Å, none at 7.11 Å and all at 7.83 Å", "energy_meV_per_magnetic_atom": -3.6}, {"order": "spins opposed in none of the Fe–Fe pairs at 3.24 Å, all at 7.11 Å and none at 7.83 Å", "energy_meV_per_magnetic_atom": -1.2}, {"order": "parallel spins", "energy_meV_per_magnetic_atom": 0}, {"order": "spins opposed in all of the Fe–Fe pairs at 3.24 Å, all at 7.11 Å and none at 7.83 Å (1.4 μB on Fe)", "energy_meV_per_magnetic_atom": 59}]}, "structure": {"cell": {"a": 7.833, "b": 4.552, "c": 9.633, "beta": 106.17}, "sites": [["Ta", "2e", 0.0434, 0.25, 0.3982], ["Ta", "2e", 0.2578, 0.25, 0.9972], ["Ta", "2e", 0.3492, 0.25, 0.2975], ["Ta", "2e", 0.4463, 0.25, 0.6041], ["Ta", "2e", 0.6474, 0.25, 0.1912], ["Ta", "2e", 0.8564, 0.25, 0.8062], ["Mo", "2e", 0.1543, 0.25, 0.7028], ["Mo", "2e", 0.7459, 0.25, 0.5003], ["Mo", "2e", 0.9487, 0.25, 0.0993], ["Fe", "2e", 0.5519, 0.25, 0.8991]], "relaxed_in": "r²SCAN", "starting_structure": "a calculated one from the Alexandria database"}, "ground_state": {"method": "r²SCAN", "program": "dft", "energy_above_hull_meV_per_atom": 60}, "notes_on_the_results": {"notes": ["By their coarse meshes of k-points, the list's energies can be several meV off.", "Spins are parallel out to 4.55 Å, and opposed in all of the Fe–Fe pairs at 7.12 Å and in none at 7.21 Å. The spins form alternating (101) layers, 5.2 Å apart.", "This is the lowest state found from 15 collinear starts. The list's distances and energies, per Fe, are from rougher runs with fewer k-points, on the structure relaxed from parallel spins. With the two compared states relaxed and with the full k-points, this state lies 14.5 meV per Fe below parallel spins. The list leaves out further states, from +16.2 up."]}}